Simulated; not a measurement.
{"formula": "AgMg5Se6", "space_group": "C2/m", "property": "electric field gradients and quadrupole couplings", "method": {"name": "r²SCAN", "program": "dft", "known_error": "In our tests on 74 crystals, 83 quadrupole couplings of various elements lay typically 10% from the measured ones, and within 25% four times in five, though small ones can be far off."}, "notes": ["The gradients are for atoms at rest. Vzz is the tensor's principal value of largest size. A coupling is the size of eQVzz/h, for the isotope's tabulated quadrupole moment Q (Stone, IAEA, INDC(NDS)-0833, 2021). A site's number counts its element's sites in the structure's order."], "caution": "Some of these results are doubtful; see the notes after them.", "structure": {"cell": {"a": 6.776, "b": 11.605, "c": 6.776, "beta": 110.94}, "sites": [["Ag", "2a", 0, 0, 0], ["Mg", "2d", 0, 0.5, 0.5], ["Mg", "4g", 0, 0.3344, 0], ["Mg", "4h", 0, 0.1604, 0.5], ["Se", "4i", 0.2644, 0, 0.7408], ["Se", "8j", 0.2458, 0.1685, 0.2501]], "relaxed_in": "r²SCAN", "starting_structure": "a calculated one from the Alexandria database"}, "values": {"sites": {"Ag": {"Vzz_1e21_V_per_m2": -3.85, "asymmetry": 0.12}, "Mg1": {"Vzz_1e21_V_per_m2": -1.01, "asymmetry": 0.06, "Vzz_axis": "towards a neighbouring Se", "isotope": "25Mg", "quadrupole_coupling_size_MHz": 4.88, "highest_NQR_line_MHz": 1.46}, "Mg2": {"Vzz_1e21_V_per_m2": 0.65, "asymmetry": 0.06, "Vzz_axis": "towards a neighbouring Se", "isotope": "25Mg", "quadrupole_coupling_size_MHz": 3.14, "highest_NQR_line_MHz": 0.94}, "Mg3": {"Vzz_1e21_V_per_m2": 0.17, "asymmetry": 0.42, "Vzz_axis": "at 82° to its shortest bond (to Se)", "isotope": "25Mg", "quadrupole_coupling_size_MHz": 0.806, "highest_NQR_line_MHz": 0.234}, "Se1": {"Vzz_1e21_V_per_m2": 1.72, "asymmetry": 0.36}, "Se2": {"Vzz_1e21_V_per_m2": 13.6, "asymmetry": 0.05}}}, "ground_state": {"method": "r²SCAN", "program": "dft", "energy_above_hull_meV_per_atom": 67, "magnetic_order": "none"}, "notes_on_the_results": {"notes": ["At Ag, Se1 and Se2, a coarser mesh of k-points may change the gradient by up to a quarter, or by 0.04 × 10²¹ V/m² where it is small.", "The remaining notes are on the crystal's structure and ground state.", "The ground state's Fermi level lies about 0.6 eV below a gap of about 1.6 eV, with 1 hole between them for every 12 atoms."]}, "run_times": {"this_property": ["r²SCAN single point with electric field gradients, 2 runs (12 atoms): 14 s (360 k-points) and 30 s (768 k-points) on 16 vCPUs (Intel Xeon)."]}}